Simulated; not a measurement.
{"formula": "CuMgPtO4", "space_group": "Imma", "property": "magnetic ordering temperature, exchange couplings and magnons", "method": {"name": "r²SCAN+U (U = 3 eV on Cu) fit to collinear orders' energies, with a classical Monte Carlo", "program": "The DFT code and UppASD 6.0.2", "known_error": "Our tests had too few crystals with such spins to give its error."}, "notes": ["These values belong to the calculated collinear order, which may well not be the real one, and another order would have others.", "The couplings are from the energies of collinear orders, with the relaxed crystal held. 15 runs were made, in cells of up to 28 atoms. The k-meshes have 64 to 125 points.", "Without a U, this fit gave KCuF₃ five times its measured temperature, so with spins on Cu its temperatures may be far too high.", "The model leaves out anisotropy, which can hold a collinear order against a small gain.", "The Curie–Weiss temperature is much rougher than an ordering temperature, and can have the wrong sign where couplings compete.", "A coupling's neighbours are the number of such pairs that an atom of its first site has, on average.", "With the same couplings, quantum spins S would have mean-field and Curie–Weiss temperatures (S + 1)/S times as large as these classical ones.", "With a U the couplings and magnons may still be too strong. Classical spins order too low, which can hide that in the temperature.", "The values leave out spin–orbit coupling.", "The remaining notes are on the crystal's structure and ground state.", "In our tests on ten oxides and oxychlorides of divalent Cu, the gap in r²SCAN with a U missed measured ones by 0.4 eV on average, and was from 1.0 too narrow to 0.4 too wide.", "r²SCAN+U can choose the wrong magnetic order, or give one to a crystal that really has none.", "Where Cu is beyond divalent, the gap and the moments can be false: r²SCAN with a U gave both to LaCuO₃, whose films are paramagnetic metals (Wang et al., arXiv:2504.07369, 2025)."], "caution": "Some of these results are doubtful; see the notes after them.", "values": {"neel_temperature_K": null, "mean_field_temperature_K": null, "curie_weiss_temperature_K": -57, "model_keeps_the_order": false, "magnon_bandwidth_meV": null, "mean_spins_with_what_they_induce_μB": {"Cu": 1.0}, "chief_couplings": [{"pair": "Cu–Cu", "distance_Å": 3.47, "neighbours": 2, "spins": "opposed", "J_meV": -0.1}, {"pair": "Cu–Cu", "distance_Å": 3.95, "neighbours": 2, "spins": "half opposed", "J_meV": 0.08}, {"pair": "Cu–Cu", "distance_Å": 5.97, "neighbours": 2, "spins": "opposed", "J_meV": -3.67}, {"pair": "Cu–Cu", "distance_Å": 6.82, "neighbours": 2, "spins": "half opposed", "J_meV": -3.69}]}, "structure": {"cell": {"a": 5.953, "b": 5.971, "c": 8.725}, "sites": [["Cu", "4e", 0, 0.25, 0.6483], ["Mg", "4c", 0.25, 0.25, 0.25], ["Pt", "4a", 0, 0, 0], ["O", "8h", 0, 0.0129, 0.2308], ["O", "8i", 0.2302, 0.25, 0.0111]], "relaxed_in": "r²SCAN+U (U = 3 eV on Cu)", "starting_structure": "a calculated one, made by putting other elements into a structure from the Materials Project or the Crystallography Open Database and relaxing it with the learned potential PET-OMat"}, "ground_state": {"method": "r²SCAN+U", "program": "dft", "energy_above_hull_meV_per_atom": 58, "magnetic_order": "antiferromagnetic"}, "notes_on_the_results": {"notes": ["They are fitted to E = −Σ J e·e over pairs of unit vectors, so a positive J favours parallel spins. There are 7 couplings, out to 6.9 Å, which take in those of longer bonds. Of the couplings, 3 are too small to tell from none, and taken as none. The fit misses the energies by 0.06 meV per spin, where those energies span 11 meV per spin.", "All of one atom's couplings add up to: Cu +7.55 meV. In such a sum each counts as positive where it favours this order. In the model, parallel spins lie 11 meV per spin above this order, with the structure held.", "Cooled in UppASD, the model ends in a spiral or canted state, 0.44 meV per spin below this order. That gain is 10.5% of the cooled state's energy. In that state the Cu–Cu pairs at 6.82 Å that are parallel in this order have a mean cosine of −0.24, and the Cu–Cu pairs at 6.82 Å that are opposed in this order have a mean cosine of −0.23.", "In a classical Monte Carlo (UppASD) the cooled state orders at 6.0 K, against 33 K in mean field. Since that state isn't the collinear order that was calculated, neither of its temperatures is given as a value. Its couplings of over a twentieth of the strongest join the spins only into chains. The Monte Carlo's figure then rests on what little holds the order together, and on the shape of the sample that was simulated, so it isn't given as a value. Whether and where the real crystal orders would also depend on quantum fluctuations and on the anisotropy, which is left out.", "The remaining notes are on the crystal's structure and ground state.", "Started from a learned potential's guess instead, DFT relaxes the crystal into another form, with space group Imma and 10.78 Å³ per atom, which is 13 meV per atom lower, and which the energy above the hull doesn't count."]}, "run_times": {"this_property": ["r²SCAN+U single point, 13 runs (28 atoms, spin-polarised): from 17 s (64 k-points) to 67 s (72 k-points) on 16 vCPUs, summing to 6.7 min.", "r²SCAN+U single point, 2 runs (14 atoms, 5×5×5 k-mesh, spin-polarised): 29 to 42 s each on 4 vCPUs (AMD EPYC).", "UppASD, classical Heisenberg Monte Carlo temperature scan with the model's ground state (4 spins and 16 couplings per cell, supercells of some thousands of spins): 63 s on 16 vCPUs (AMD EPYC).", "Together these used 2.1 vCPU-hours."]}}